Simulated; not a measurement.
{"formula": "ZnSnAs2", "space_group": "I-42d", "property": "infrared spectrum", "method": {"name": "r²SCAN+rVV10, from the harmonic vibrations at Γ and the Born charges, with the response to a field in r²SCAN", "program": "dft", "known_error": "In our tests of r²SCAN on 200 measured infrared and Raman lines of 41 crystals, half of the frequencies were within 1.6% and nine in ten within 7%, soft ones worst, but no intensity was compared with a measurement."}, "notes": ["By symmetry, the optical modes are A1 + 3B1, seen in Raman spectra alone; 3B2 + 6E, seen in both Raman and infrared spectra; and 2A2, seen in neither.", "The lines are at their harmonic, transverse frequencies. Stability away from Γ wasn't calculated. Only some are described one by one, mostly the strongest. Intensities are areas, averaged over directions and for a mole of the formula as it's written. A relative one has the largest as 100. Brackets give the direction of the field that is absorbed. Only the main shares of the kinetic energy are given. A line with no motion named may still stretch bonds.", "The remaining notes are on the crystal's structure and ground state.", "The ground state's two gaps alone don't show whether spin–orbit coupling has inverted the bands."], "caution": "Some of these results are doubtful; see the notes after them.", "values": {"infrared_active_lines": 9, "strongest_line_cm-1": null}, "structure": {"cell": {"a": 5.84, "c": 11.715}, "sites": [["Zn", "4a", 0, 0, 0], ["Sn", "4b", 0, 0, 0.5], ["As", "8d", 0.2262, 0.25, 0.125]], "relaxed_in": "r²SCAN+rVV10", "starting_structure": "a measured one from the Crystallography Open Database"}, "ground_state": {"method": "r²SCAN+rVV10", "program": "dft", "energy_above_hull_meV_per_atom": 0, "magnetic_order": "none"}, "notes_on_the_results": {"notes": ["The response to a field didn't converge with the k-points. The DFT code puts the error of ε∞ at 3.9. So the spectrum's numbers are only as calculated, and none but the number of lines counts as a value.", "Of the other modes, the infrared spectrum allows those at 81, 91 and 227 cm⁻¹, and forbids those at 86, 186, 187, 193, 205 and 237 cm⁻¹.", "The Born charges, as means over directions and each element's atoms, are 1.86 for Zn, 2.36 for Sn and −2.11 for As.", "The highest longitudinal wave lies at 252 cm⁻¹.", "Spin–orbit coupling may invert the bands, and these values, which leave it out, could then be far off.", "The remaining notes are on the crystal's structure and ground state.", "In r²SCAN+rVV10, a gap as narrow as this crystal's is often half the real one, or less."]}, "run_times": {"this_property": ["r²SCAN+rVV10 finite-difference Γ-point phonons with their ground state (8 atoms, 200 k-points): 3.3 min on 16 vCPUs (Intel Xeon).", "r²SCAN DFPT permittivity and Born charges with their ground state, 2 runs (8 atoms): 29 min (200 k-points, 7,488-point k-mesh for the field's response in a reduced basis) and 57 min (800 k-points, 13,600-point k-mesh for the field's response in a reduced basis) on 32 vCPUs (AMD EPYC).", "Together these used 47 vCPU-hours."]}}